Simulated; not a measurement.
{"formula": "AgHgSBr", "space_group": "Pmma", "property": "Seebeck coefficient against doping and temperature", "of": {"carriers": "electrons"}, "method": {"name": "Boltzmann equation at a constant relaxation time, on HSE06's bands with spin–orbit coupling, as our own script fitted them to its levels and r²SCAN's", "program": "The DFT code and BoltzTraP2 26.3.1", "known_error": "In our only tests with gaps over 1 eV in r²SCAN, on three oxides and TiCoSb, whose gaps reach 2.2 eV, it fell short of all 14 measured coefficients, typically by a third. Our checks add no k-points between the lines that a note describes, so a value can occasionally be off by several times what they show, above all where many bands cross near an edge, as in a supercell."}, "notes": ["Each mass is that of one parabolic band with as many electrons and the same conductivity or Seebeck coefficient.", "The values without an axis are for grains of all orientations side by side.", "While one sign of carrier conducts, the coefficient depends on how the relaxation time changes with energy, and not on its length. The second set of values has scattering in proportion to the density of states, which in doped crystals missed measurements by more, nearly always falling short, and sometimes had the wrong sign.", "The highest power factor is sought among the dopings of 10¹⁷ to 10²¹ per cm³ that give the coefficient the carriers' own sign, and leave the Fermi level within 0.5 eV of the gap.", "Doping only moves the Fermi level in the static crystal's bands, which is crude at 10²¹ per cm³. Phonon drag and polarons are left out, and whether the crystal can be so doped or so heated isn't calculated.", "The remaining notes are on the crystal's structure and ground state.", "A real form can lie above another if it is made at high pressure or temperature. DFT can also misrank two forms, as r²SCAN puts rutile above anatase, and hcp Co above bcc.", "r²SCAN+rVV10 puts Cu's and Ag's filled d levels too high, so such a compound's gap is typically 0.6 to 1.1 eV too narrow, and can close."], "caution": "Some of these results are doubtful; see the notes after them.", "structure": {"cell": {"a": 9.209, "b": 4.711, "c": 9.61}, "sites": [["Ag", "4i", 0.0864, 0, 0.2898], ["Hg", "2b", 0, 0.5, 0], ["Hg", "2f", 0.25, 0.5, 0.7277], ["S", "4j", -0.008, 0.5, 0.7521], ["Br", "2e", 0.25, 0, 0.0109], ["Br", "2e", 0.25, 0, 0.5259]], "relaxed_in": "r²SCAN+rVV10", "starting_structure": "a measured one from the Crystallography Open Database"}, "values": {"net_doping_per_cm3": [1e+18, 1e+19, 1e+20, 1e+21], "seebeck_coefficient_microvolt_per_K": {"300 K": [-346, -162, -45, null], "600 K": [-436, -243, -87, null], "900 K": [-489, -294, -122, null]}, "seebeck_coefficient_with_scattering_by_density_of_states_microvolt_per_K": {"300 K": [-303, -124, -26, null], "600 K": [-388, -198, -54, null], "900 K": [-439, -245, -80, null]}, "seebeck_coefficient_by_axis_microvolt_per_K": {"a": {"300 K": [-346, -162, -45, null], "600 K": [-436, -243, -87, null], "900 K": [-490, -294, -123, null]}, "b": {"300 K": [-347, -163, -46, null], "600 K": [-437, -244, -88, null], "900 K": [-491, -295, -124, null]}, "c": {"300 K": [-347, -162, -45, null], "600 K": [-436, -243, -86, null], "900 K": [-488, -293, -119, null]}}, "conductivity_over_relaxation_time_1e18_per_ohm_m_s": {"300 K": [0.089, 0.88, 8.0, null], "600 K": [0.086, 0.85, 7.9, null], "900 K": [0.083, 0.82, 7.7, null]}, "conductivity_over_relaxation_time_by_axis_1e18_per_ohm_m_s": {"a": {"300 K": [0.11, 1.1, 10, null], "600 K": [0.11, 1.1, 9.9, null], "900 K": [0.1, 1.0, 9.7, null]}, "b": {"300 K": [0.07, 0.7, 6.5, null], "600 K": [0.068, 0.68, 6.4, null], "900 K": [0.066, 0.66, 6.2, null]}, "c": {"300 K": [0.084, 0.83, 7.6, null], "600 K": [0.081, 0.81, 7.5, null], "900 K": [0.078, 0.78, 7.2, null]}}, "fermi_level_above_the_conduction_band_bottom_eV": {"300 K": [-0.04, 0.04, 0.23, null], "600 K": [-0.13, 0.0, 0.22, null], "900 K": [-0.25, -0.06, 0.21, null]}, "conductivity_mass_in_electron_masses": {"300 K": [0.32, 0.32, 0.35, null], "600 K": [0.33, 0.33, 0.36, null], "900 K": [0.34, 0.34, 0.36, null]}, "seebeck_mass_in_electron_masses": {"300 K": [0.32, 0.32, 0.33, null], "600 K": [0.32, 0.32, 0.33, null], "900 K": [0.32, 0.32, 0.33, null]}, "highest_power_factor_over_relaxation_time_1e10_W_per_m_K2_s": {"300 K": 2.4, "600 K": 6.5, "900 K": 12}, "doping_at_that_power_factor_per_cm3": {"300 K": 2e+19, "600 K": 4e+19, "900 K": 8e+19}, "seebeck_coefficient_at_that_power_factor_microvolt_per_K": {"300 K": -133, "600 K": -133, "900 K": -136}, "gap_of_these_bands_eV": 2.37}, "ground_state": {"method": "r²SCAN+rVV10", "program": "dft", "energy_above_hull_meV_per_atom": 10, "magnetic_order": "none"}, "notes_on_the_results": {"notes": ["The bands are r²SCAN's, corrected by a fit to HSE06's own levels at 36 k-points. Near the edges the fit misses a point that is left out of it by about 7 meV, on average.", "The bands have a gap of 2.37 eV, against a gap of 1.64 eV in r²SCAN with spin–orbit coupling.", "Within 0.3 eV of their bottom, the conduction bands have minima at Γ (one valley).", "The sums count the calculated bands' states within 1.2 eV of the band edges, with BoltzTraP2's limit on the Fermi function's argument (fd._FD_XMAX) set to 60. For the second set, our script finds the mean squared velocity at each energy in bins of 0.005 meV, on up to eight randomly shifted k-meshes.", "BoltzTraP2 interpolated the bands from 539 k-points that symmetry leaves distinct, and misses further points near the edges by about 2 meV. The crystal's lattice planes lie up to 9.6 Å apart, so each k-point near a band edge was put on a line of 12 across the zone, at right angles to those planes. As a check, the sums were repeated with lines of half as many, and with a Fourier series that is smoother from one line to the next, each time with other random shifts. That changes the given tables of Seebeck coefficients and conductivities by 1% or less, with a coefficient's size taken as at least 86 μV/K and at most 500.", "A null Seebeck coefficient at one doping is where the Fermi level would lie over 0.5 eV beyond the gap, which wasn't calculated.", "The remaining notes are on the crystal's structure and ground state.", "The crystal lies 10 meV per atom above another structure of this formula, one from our own calculations in space group Pbam."]}, "run_times": {"this_property": ["r²SCAN single point, 2 runs (16 atoms): 17 s (24 k-points) and 29 s (90 k-points) on 4 vCPUs (AMD EPYC).", "r²SCAN single point with band energies, 2 runs (16 atoms, 24 k-points): 10 s (bands at 37 k-points) and 13 s (bands at 55 k-points) on 16 vCPUs (AMD EPYC).", "r²SCAN single point with band energies, 3 runs (16 atoms, 24 k-points): from 15 s (bands at 10 k-points) to 24 s (bands at 17 k-points) on 4 vCPUs (AMD EPYC), summing to 61 s.", "r²SCAN+SOC single point with band energies, 7 runs (16 atoms, 24 k-points): from 9 s (bands at 6 k-points) to 76 s (bands at 66 k-points) on 16 vCPUs, summing to 3.8 min.", "Gaussian-process model of a hybrid's correction to the bands, 3 runs: 2 s each on 4 vCPUs (AMD EPYC), summing to 6 s.", "HSE06+SOC single point with band energies, 3 runs (16 atoms, 8 k-points, light settings): from 1.9 min (bands at 9 k-points) to 2.4 min (bands at 12 k-points) on 32 vCPUs (Intel Xeon), summing to 6.7 min.", "r²SCAN+SOC single point with band energies, 5 runs (16 atoms, 24 k-points): from 57 s to 1.7 min (both of those: bands at 68 k-points) on 16 vCPUs (Intel Xeon), summing to 6.2 min.", "BoltzTraP2, band interpolation and Boltzmann transport, 3 runs (16 atoms, 14 bands): from 11 s (406 irreducible k-points) to 13 s (539 irreducible k-points) on 4 vCPUs (AMD EPYC), summing to 36 s.", "BoltzTraP2, band interpolation and search for valleys (16 atoms, 14 bands, 204 irreducible k-points): 2 s on 4 vCPUs (AMD EPYC).", "Together these used 6.5 vCPU-hours."]}}